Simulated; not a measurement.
{"formula": "Zn2SnSiN4", "space_group": "Pmn2_1", "property": "point defect", "of": {"defect": "Al on Zn's site"}, "method": {"name": "HSE06 supercell at one k-point, with the atoms held where r²SCAN left them after a search in PBEsol, and corrected for its size", "program": "VASP 6.6.1, with our DFT code for the band gap and the permittivities, and pydefect 0.10.1 for the correction"}, "notes": ["Charges from +1 to −1 were calculated, in a supercell of 64 atoms whose images lie 10.0 Å apart. There, at one mean-value k-point, away from Γ, VASP relaxed eleven defect structures with PBEsol, and then, with r²SCAN, the best at each charge that the defect held. A relaxation stops, often at its first step in the second functional, once it is predicted to gain under 4 meV more in the first or 8 meV in the second, and that gain is counted. One that runs out of steps may have up to 50 meV left. The size correction (after Kumagai and Oba) uses a static permittivity of 9.6 to 11.1 by axis.", "Only the nearest neighbours are listed, so longer bonds may be left out.", "The remaining notes are on the crystal's structure and ground state.", "The gap in r²SCAN is typically 20 to 30% too narrow, by our tests."], "caution": "Some of these results are doubtful; see the notes after them.", "values": {"host_band_gap_eV": 2.55, "stable_charges": [1, 0], "transition_levels": [{"charges": "+1/0", "above_valence_band_eV": 2.52, "below_conduction_band_eV": 0.03, "kind": "shallow donor"}]}, "structure": {"cell": {"a": 6.348, "b": 5.623, "c": 5.256}, "sites": [["Zn", "4b", 0.2486, 0.1654, 0], ["Sn", "2a", 0, 0.347, 0.5001], ["Si", "2a", 0, 0.6733, 0.0013], ["N", "2a", 0, 0.3771, 0.8934], ["N", "2a", 0, 0.6765, 0.3331], ["N", "4b", 0.2246, 0.8224, 0.8881]], "relaxed_in": "r²SCAN", "starting_structure": "a calculated one from the Alexandria database"}, "ground_state": {"method": "r²SCAN", "program": "our DFT code", "energy_above_hull_meV_per_atom": 21, "magnetic_order": "none"}, "notes_on_the_results": {"notes": ["VASP then ran HSE06 on two of the defect's structures and on the perfect cell, with the atoms held. Those are the states that were stable in r²SCAN or might become so, and the hybrid hasn't tested any other charge. The valence-band top is the perfect cell's highest level, moved by r²SCAN's step from its k-point to the true top, and the gap of 2.6 eV is HSE06's by our DFT code. These values leave out spin–orbit coupling, which hardly changes the ground state's gap.", "As the Fermi level rises through the gap, the defect's charge goes from +1 to 0. (+1/0) is shallow: no deeper state of its electron was found, and a hydrogen-like model with a calculated band mass of 0.23 free-electron masses binds it by roughly 0.029 eV. No negative state was found to be stable in the gap.", "Counting from the valence-band top, the study from r²SCAN's energies, in the same gap, has (+1/0) shallow, about 0.029 eV from the conduction-band bottom by a hydrogen-like model.", "At a charge of +1, it has 4 N at 1.91 to 1.94 Å, where Zn had 4 N at 2.02 to 2.05 Å.", "In HSE06 some of the charge is in a band at a charge of 0, so that state is left out.", "At a charge of −1 the extra electrons spread widely from each of the search's usual starting structures that settled in PBEsol, whose conduction band lies too low. So four distorted starting structures were relaxed again at a k-point where that band lies 0.55 eV higher. The lowest structure that kept those electrons localised was relaxed in r²SCAN at the usual k-point, and kept them there too.", "These further numbers aren't settled. A state at a charge of 0 isn't counted, since some of the charge is in a band. If it is counted, then by HSE06's own states, at +1 and 0, (+1/0) lies 0.62 eV inside the conduction band. The energy of so spread an electron depends on the cell. At its one k-point, the perfect crystal's lowest empty level lies 1.01 eV above the conduction-band bottom, and the electron gains up to 0.17 eV by exchange with itself.", "A shallow level's depth isn't the hybrid's own, since the model takes its mass and permittivity from the study in r²SCAN. HSE06 often makes so wide a gap too narrow, by a few tenths of an eV or, in the widest, by over 2 eV, so levels may lie further from one edge or both than is given, and one just inside the true gap may be missed."], "on_the_method": {"known_error": "Twenty donors' levels were 0.13 eV from measured ones on average, but the eight deeper than 0.1 eV were 0.3 off and the worst 1.2."}}, "run_times": {"this_property": ["Our DFT code, r²SCAN single point (16 atoms, 48 k-points): 18 s on 4 vCPUs (Intel Xeon Platinum 8124M).", "Our DFT code, HSE06 single point (16 atoms, 54 k-points): 41 s on 16 vCPUs (AMD EPYC).", "Our DFT code, r²SCAN single point with band energies (16 atoms, 108 k-points, bands at 4 k-points): 18 s on 4 vCPUs (AMD EPYC).", "Our DFT code, r²SCAN DFPT Γ-point phonons, permittivity and Born charges with their ground state (16 atoms, 96 k-points, further k-points of its own for the field's response): 69 s on 16 vCPUs (AMD EPYC).", "pydefect, finite-size charge corrections, 18 runs: 2 to 3 s each on 4 vCPUs, summing to 42 s.", "Its runs, timed or not, include those on the perfect crystal, and the semilocal search for the defect's structures."]}}